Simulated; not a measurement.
{"formula": "Nb6PtAg", "space_group": "Pm-3", "property": "optical response and colour of a metal", "method": {"name": "r²SCAN", "program": "dft", "known_error": "In our tests on 21 metals, its reflectance near 633 nm missed the measured one by 4 percentage points in the median, but by 19 to 28 in copper, TiN and AuAl₂, and in an earlier test by 38 in VN."}, "notes": ["The spectrum is that of independent particles, without local fields or spin–orbit coupling. The free electrons' damping isn't calculated, but taken as 0.1 eV. The transitions between bands are smeared by 0.1 eV, and their lifetimes, which would smooth peaks and dips, are left out.", "A reflectance is a flat surface's at normal incidence, and the colour is that of its mirror reflection in daylight. They and ε are means over polarisations. The film is free-standing and has that mean ε, and the sunlight is AM1.5G. The sphere is far smaller than the wavelength, and a value for a range is a mean over photon energy.", "The lowest plasmon is taken as the first energy at which ε₁ rises through zero with an ε₂ under 2, or under 5 if that zero is sharp. The strongest peak of energy loss can lie far higher. Over 8 eV ε₁ often grazes zero, so the plasmon can be many eV wide, and another zero could have counted. Its energy hasn't been tested against measurement."], "values": {"unscreened_plasma_energy_of_free_electrons_eV": 3.35, "lowest_plasmon_eV": 16.38, "interband_onset_eV": null, "reflectance_percent": {"450 nm": 66, "550 nm": 65, "633 nm": 65, "650 nm": 65}, "permittivity_at_633_nm": {"ε1": -7.0, "ε2": 32}, "interband_ε2": {"0.5 eV": 120, "0.75 eV": 90, "1 eV": 62, "1.25 eV": 54, "1.5 eV": 48, "2 eV": 31, "3 eV": 16, "5 eV": 10}, "plasmonic_quality_−ε1/ε2_at_633_nm": 0.22, "colour_CIELAB": {"L*": 84, "a*": 0, "b*": -1, "C*": 1}, "sunlight_absorbed_by_an_opaque_piece_percent": 32, "daylight_through_a_10_nm_film_percent": 13, "absorption_of_a_small_sphere_in_water_um2_per_um3": {"400 to 700 nm": 9.9, "700 to 1350 nm": 2.9}, "mean_interband_ε2_from_800_to_2500_nm": 71}, "structure": {"cell": {"a": 5.196}, "sites": [["Nb", "6f", 0.2452, 0, 0.5], ["Pt", "1a", 0, 0, 0], ["Ag", "1b", 0.5, 0.5, 0.5]], "relaxed_in": "r²SCAN", "starting_structure": "a guess, made by putting other elements into another crystal's structure, and relaxing or resizing it with learned potentials"}, "ground_state": {"method": "r²SCAN", "program": "dft", "energy_above_hull_meV_per_atom": 108, "magnetic_order": "none"}, "notes_on_the_results": {"notes": ["With the transitions between bands, the lowest plasmon lies at 16.38 eV, where the mean ε₁ rises through zero and ε₂, with the free electrons' part, is 1.3.", "The mean ε₂ of the transitions between bands is already over 1 at 0.3 eV, the lowest energy that is looked at, so no onset is given. A clear window, in which it stays under 1 just above the plasmon, is looked for only where the plasmon lies under 5 eV.", "The absorption of a small sphere of it in water has no strong, clear peak between 0.5 and 5 eV, but rises to 51 μm² per μm³ by 5 eV. The sphere's plasmon needs ε₁ near −3.5 and a small ε₂."]}, "run_times": {"this_property": ["r²SCAN single point with independent-particle optics (8 atoms, 432 k-points, 136 bands, k·p interpolation between the k-points): 62 s on 4 vCPUs (Intel Xeon)."]}}